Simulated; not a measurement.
{"material": "amorphous Ti₅₅Ge₄₅ oxide", "family": "optical oxide films and glasses", "design": {"base": "Ge", "second": "Ti", "second_percent": 55, "third": null, "third_percent": 0, "fourth": null, "fourth_percent": 0}, "nominal_atomic_percent": {"Ge": 15.0, "O": 66.67, "Ti": 18.33}, "method": "One cell of this glass, which learned potentials quenched from the melt and DFT then relaxed. One cell's values scatter about the glass's. Springs kept the hot anions from pairing. So fast a quench leaves more disorder than a real glass has, and the composition may really crystallise or unmix. VASP then calculated the cells in r²SCAN+rVV10 at one k-point, without spin. A cell counts as relaxed if no force is over 0.15 eV/Å. A learned potential proposes how the ions follow a strain or a field, and directions in which it slides are pinned. That can leave one cell's modulus a fifth too high. The moduli are Voigt's averages, an upper bound. Neighbours are counted within 1.32 times the cation's usual distance to its three nearest anions, and their means are over the cations. The mean bond length averages each kind of bond's median. The formation energy is from the elements' crystals and molecules, whose runs had their own cutoff and k-meshes, with no correction. The electrons' responses are plain r²SCAN's. The spectrum is of independent electrons on a finer mesh, with the empty bands raised by HSE06's shift. Tauc's line is fitted where α is 30,000 to 200,000 per cm, and no gap is given where it ends well below the cells' lowest transitions. The index is at 633 nm, from ε∞ in a finite field, with that spectrum's dispersion.", "check_against_measurements": {"summary": "Against measurements on dense films and bulk glasses of oxides and oxynitrides, this method's mean error, and its root-mean-square error in a change, were: density 1% low and 5% (45 cases); Young's modulus 18% low and 21% (29 cases); index 1% high and 3% (34 cases); dielectric constant κ 3% low and 37% (76 cases); Tauc gap 13% low and 23% (31 cases, and 1 with no value). Over amorphous materials of all sorts, they were 1% high and 2% for 50 bond lengths, and 1% high and 13% for 53 coordination numbers. No formation energy or thermal conductivity was compared.", "properties": {"density": {"bar": "met", "least_change_taken_as_resolved": "12%"}, "Young's modulus": {"bar": "missed, with an error in a change of 21% (23% among films), against a bar of 11% and 64% for predicting no change", "least_change_taken_as_resolved": "26%"}, "refractive index": {"bar": "missed, with an error in a change of 4.1% among films, against a bar of 3.5% and 19% for predicting no change", "least_change_taken_as_resolved": "7%"}, "dielectric constant κ": {"bar": "missed, with an error in a change of 37% (45% among films), against a bar of 15% and 90% for predicting no change", "least_change_taken_as_resolved": "57%"}, "Tauc gap": {"bar": "missed, with an error in a change of 23%, against a bar of 9% and 39% for predicting no change", "least_change_taken_as_resolved": "26%"}, "mean bond length": {"bar": "missed, with an error in a change of 2.7% among films, against a bar of 2% and 22% for predicting no change", "least_change_taken_as_resolved": "4%"}, "mean coordination number": {"bar": "missed, with an error in a change of 13% (15% among films), against a bar of 10% and 69% for predicting no change", "least_change_taken_as_resolved": "17%"}}}, "atoms_in_the_cell": {"Ge": 15, "O": 66, "Ti": 18}, "density_g_per_cm3": 3.947, "youngs_modulus_gpa": 87.413, "mean_coordination": 4.788, "mean_bond_length_angstrom": 1.853, "formation_energy_ev_per_atom": -2.568, "static_dielectric_constant": 14.186, "refractive_index": 2.055, "tauc_gap_ev": 4.315, "bulk_modulus_gpa": 71.886, "shear_modulus_gpa": 33.689, "electronic_dielectric_constant": 4.04, "hse06_gap_between_levels_at_gamma_ev": 4.469, "failures": [], "structure_from_the_learned_potential": {"cubic_cell_side_angstrom": 10.825, "positions_angstrom": {"Ge": [[9.453, 3.853, 4.703], [6.102, 7.212, 2.109], [2.161, 5.825, 1.817], [6.154, 8.312, 6.063], [9.155, 7.619, 8.997], [6.279, 4.357, 3.627], [6.146, 3.291, 0.362], [10.065, 5.408, 1.919], [6.515, 8.311, 9.9], [3.71, 9.642, 9.586], [8.208, 0.062, 9.446], [8.832, 8.266, 1.462], [9.157, 8.318, 5.769], [3.873, 0.831, 7.605], [4.106, 8.99, 3.845]], "O": [[5.432, 9.411, 4.879], [0.667, 5.708, 8.163], [0.618, 0.495, 8.872], [3.596, 10.377, 2.934], [6.602, 5.564, 2.38], [0.948, 0.09, 0.557], [10.405, 2.472, 1.267], [0.622, 0.587, 3.282], [2.926, 6.408, 9.023], [2.659, 8.513, 4.736], [7.157, 1.178, 4.862], [3.263, 6.669, 0.795], [2.971, 0.25, 5.204], [5.629, 2.872, 3.018], [1.593, 5.296, 5.552], [2.048, 9.025, 9.587], [7.49, 2.646, 1.303], [4.178, 9.756, 0.49], [7.871, 3.635, 3.977], [8.284, 7.73, 10.688], [1.755, 6.7, 3.236], [5.853, 7.166, 0.337], [7.602, 7.544, 5.412], [8.797, 10.04, 5.475], [9.519, 6.99, 2.396], [0.67, 5.593, 0.944], [9.713, 7.802, 7.323], [4.95, 1.984, 0.377], [9.878, 9.588, 1.124], [0.458, 10.536, 5.792], [8.946, 0.716, 2.959], [1.6, 7.952, 6.829], [7.291, 7.412, 8.571], [6.599, 9.586, 7.177], [5.327, 1.283, 6.819], [10.495, 7.707, 4.815], [4.975, 7.148, 6.536], [5.401, 5.1, 4.872], [10.184, 3.177, 9.288], [2.141, 2.866, 10.193], [3.055, 1.613, 1.932], [2.322, 2.686, 4.578], [7.287, 8.485, 2.295], [4.787, 8.25, 9.263], [9.934, 2.212, 5.131], [6.92, 4.654, 7.067], [9.513, 4.755, 6.17], [9.018, 5.71, 8.884], [3.304, 9.961, 7.469], [8.98, 1.01, 10.693], [6.789, 10.032, 10.105], [5.399, 5.579, 8.786], [6.134, 0.296, 2.284], [4.644, 7.573, 2.966], [4.758, 4.432, 0.262], [2.589, 1.987, 7.492], [3.739, 4.277, 6.853], [7.219, 3.652, 9.814], [0.003, 7.804, 9.721], [7.889, 1.006, 8.012], [8.986, 4.715, 0.767], [9.367, 9.611, 9.142], [2.775, 4.216, 2.038], [4.122, 0.504, 9.321], [10.416, 4.562, 3.425], [0.687, 3.272, 7.224]], "Ti": [[4.274, 6.297, 10.159], [9.99, 0.49, 4.659], [4.53, 0.381, 1.447], [3.285, 3.064, 0.748], [1.433, 7.29, 8.53], [1.096, 2.216, 8.796], [10.223, 4.56, 7.866], [9.145, 3.018, 0.096], [2.038, 9.745, 6.088], [2.21, 3.648, 6.131], [1.339, 6.979, 4.971], [2.392, 1.106, 3.697], [0.361, 9.867, 10.061], [10.336, 0.674, 1.607], [7.123, 1.567, 3.09], [5.18, 5.321, 6.677], [7.175, 5.205, 8.699], [6.927, 0.452, 6.533]]}}, "structure_relaxed_by_dft": {"cubic_cell_side_angstrom": 10.815, "positions_angstrom": {"Ge": [[9.446, 3.857, 4.713], [6.081, 7.193, 2.108], [2.156, 5.843, 1.813], [6.135, 8.31, 6.062], [9.159, 7.601, 8.998], [6.267, 4.349, 3.642], [6.135, 3.283, 0.334], [10.048, 5.385, 1.92], [6.516, 8.298, 9.884], [3.722, 9.652, 9.531], [8.214, 0.06, 9.435], [8.814, 8.256, 1.47], [9.15, 8.295, 5.777], [3.894, 0.85, 7.571], [4.083, 8.967, 3.834]], "O": [[5.438, 9.386, 4.837], [0.675, 5.706, 8.157], [0.627, 0.485, 8.848], [3.536, 10.339, 2.913], [6.577, 5.54, 2.37], [0.957, 0.094, 0.555], [10.398, 2.477, 1.286], [0.604, 0.58, 3.271], [2.943, 6.395, 8.975], [2.654, 8.498, 4.752], [7.194, 1.172, 4.856], [3.235, 6.688, 0.763], [2.999, 0.242, 5.208], [5.614, 2.851, 3.048], [1.606, 5.301, 5.567], [2.055, 9.02, 9.575], [7.47, 2.633, 1.296], [4.187, 9.761, 0.459], [7.863, 3.633, 3.983], [8.27, 7.732, 10.677], [1.734, 6.714, 3.228], [5.843, 7.152, 0.332], [7.587, 7.521, 5.434], [8.782, 10.023, 5.487], [9.501, 6.97, 2.397], [0.669, 5.559, 0.94], [9.729, 7.788, 7.324], [4.925, 1.985, 0.407], [9.88, 9.571, 1.156], [0.466, 10.528, 5.754], [8.938, 0.717, 2.957], [1.592, 7.964, 6.825], [7.297, 7.408, 8.543], [6.556, 9.603, 7.168], [5.348, 1.323, 6.788], [10.481, 7.707, 4.798], [4.936, 7.154, 6.534], [5.369, 5.112, 4.869], [10.202, 3.172, 9.295], [2.141, 2.856, 10.189], [3.035, 1.618, 1.948], [2.288, 2.673, 4.583], [7.261, 8.478, 2.299], [4.79, 8.238, 9.244], [9.931, 2.213, 5.142], [6.915, 4.664, 7.031], [9.507, 4.769, 6.181], [9.016, 5.696, 8.894], [3.338, 9.952, 7.474], [8.986, 1.008, 10.688], [6.788, 10.03, 10.081], [5.412, 5.591, 8.769], [6.104, 0.294, 2.303], [4.603, 7.544, 2.945], [4.741, 4.432, 0.231], [2.573, 1.971, 7.459], [3.744, 4.248, 6.89], [7.215, 3.634, 9.777], [0.016, 7.782, 9.729], [7.932, 1.01, 7.991], [8.957, 4.702, 0.766], [9.381, 9.599, 9.144], [2.808, 4.244, 2.057], [4.133, 0.541, 9.296], [10.42, 4.554, 3.433], [0.685, 3.271, 7.221]], "Ti": [[4.269, 6.3, 10.141], [9.947, 0.495, 4.653], [4.502, 0.369, 1.46], [3.272, 3.07, 0.772], [1.44, 7.291, 8.524], [1.104, 2.211, 8.791], [10.221, 4.557, 7.875], [9.151, 3.002, 0.104], [2.035, 9.742, 6.096], [2.211, 3.645, 6.137], [1.334, 6.979, 4.97], [2.371, 1.099, 3.704], [0.378, 9.859, 10.041], [10.334, 0.66, 1.611], [7.109, 1.564, 3.084], [5.159, 5.329, 6.683], [7.176, 5.198, 8.671], [6.945, 0.464, 6.526]]}}, "run_times": ["melt and quench on the learned potential PET-MAD-S 1.6 (with VASP's single points, to correct its pressure), 6 runs (99 to 102 atoms): 5,816 to 9,157 s each on 4 vCPUs (AMD EPYC, Intel Xeon).", "r²SCAN+rVV10 relaxation in VASP, 6 runs (99 to 102 atoms): 546 to 6,914 s each on 16 vCPUs (AMD EPYC, Intel Xeon).", "r²SCAN response to a field in VASP, 4 runs (99 to 102 atoms): 1,301 to 4,723 s each on 16 vCPUs (AMD EPYC, Intel Xeon).", "r²SCAN response to a field in VASP (again, by damped steps, as the Born charges had missed their sum rule) (99 atoms): 6,562 s on 16 vCPUs (AMD EPYC).", "r²SCAN+rVV10 force constants in VASP, 4 runs (99 to 102 atoms): 1,236 to 2,719 s each on 16 vCPUs (AMD EPYC).", "r²SCAN+rVV10 elastic constants in VASP, 5 runs (99 to 102 atoms): 1,967 to 2,762 s each on 16 vCPUs (AMD EPYC, Intel Xeon).", "HSE06 levels in VASP, 4 runs (99 to 102 atoms): 223 to 447 s each on 16 vCPUs (AMD EPYC, Intel Xeon).", "r²SCAN optical spectrum in VASP, 4 runs (99 to 102 atoms): 769 to 1,433 s each on 16 vCPUs (AMD EPYC, Intel Xeon).", "r²SCAN+rVV10 elastic constants in VASP, with no result: 2,397 s on 16 vCPUs (Intel Xeon)."]}